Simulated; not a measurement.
{"formula": "Al2PuCmO6", "space_group": "Cm", "property": "Bader charges", "method": {"name": "r²SCAN+U (U = 1 eV on Pu), with Bader's analysis of the density", "program": "our DFT code", "known_error": "In our tests on over 100 crystals, our DFT code's and VASP's mean charges of an element differed by 0.01 e in the median, and by about 0.3 e at most, in perchlorates, where our DFT code's match a calculation with all the electrons."}, "notes": ["A Bader charge is not an oxidation state: in a salt it's usually smaller, and in an alloy it also counts how the atoms share the space.", "Our own script averages the atoms' charges, and gives any maximum of the density on a bond between two like atoms of a non-metal or metalloid to those atoms.", "The values leave out spin–orbit coupling.", "The remaining notes are on the crystal's structure and ground state.", "Nearly all the compounds of Cm from which the hull is built are copies of like elements' compounds, so a missing competing phase is likelier than usual.", "r²SCAN+U can choose the wrong magnetic order, or give one to a crystal that really has none."], "caution": "The crystal's structure or ground state is in some doubt; see the notes after the results.", "values": {"mean_charges_e": {"Al": 2.6, "Pu": 2.12, "Cm": 2.11, "O": -1.57}, "mean_basin_volumes_Å3": {"Al": 3.0, "Pu": 16.3, "Cm": 15.7, "O": 11.3}}, "structure": {"cell": {"a": 7.472, "b": 7.466, "c": 5.308, "beta": 134.4}, "sites": [["Al", "4b", 0, 0.25, 0], ["Pu", "2a", 0.0022, 0, 0.5012], ["Cm", "2a", 0.4959, 0, 0.498], ["O", "2a", 0.5538, 0, 0.0279], ["O", "2a", 0.9419, 0, 0.9649], ["O", "4b", 0.2522, 0.2092, 1.004], ["O", "4b", 0.2512, 0.2321, 0.5001]], "relaxed_in": "r²SCAN+U (U = 1 eV on Pu)", "starting_structure": "a guess, made by putting other elements into another crystal's structure, with its cell estimated from like compounds, by learned potentials and a fit to DFT's volumes"}, "ground_state": {"method": "r²SCAN+U", "program": "our DFT code", "energy_above_hull_meV_per_atom": 5, "magnetic_order": "ferrimagnetic"}, "notes_on_the_results": {"notes": ["The remaining notes are on the crystal's structure and ground state.", "The ground state's moments on plutonium are the spins alone, without the orbital moments that spin–orbit coupling brings. The real moments on plutonium, and their order, may be quite different, or they may vanish."]}, "run_times": {"this_property": ["Our DFT code, r²SCAN+U single point with Bader charges (10 atoms, 7×7×7 k-mesh, spin-polarised): 32 s on 16 vCPUs (Intel Xeon)."]}}